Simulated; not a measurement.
{"series": "Wurtzites with 2 Zn on cation sites and 2 Hf on cation sites, in a cell of 48 formula units, stress-free", "what_changes": "the host", "about": "These values are gathered from the members' own records, and the series may have further members that aren't given here. A pair of members is compared in the methods that have both. The methods disagree on it if two put it in opposite orders, each by more than any stated margin, and it's otherwise too close to tell if one is within that margin. Signs are counted likewise. A percentage is null where the mean size is within the margin. Agreement between methods doesn't show that they're right.", "quantities": [{"quantity": "the rock salt phase's energy over the wurtzite phase's, in meV per formula unit"}, {"quantity": "the wurtzite phase's gap, in eV", "methods_and_checks": ["DFT, from structures that the learned potential PET-MAD proposed. Each semilocal functional has its own relaxations, and any other method is a single point on those of r²SCAN+rVV10. The gap counts a defect's level. The nearest checks against measurements follow. The HSE06 gap, against AlScN, AlBN, AlYN and ZnMgO films: 12% off on 13 values (mark 10%); the changes are 39% off; 7 of 8 go the right way. This missed our marks."], "members": [{"member": "AlN", "r²SCAN+rVV10": 4.21, "r²SCAN": 4.22, "PBEsol": 3.54, "HSE06": 5.0}, {"member": "GaN", "r²SCAN+rVV10": 2.21, "r²SCAN": 2.2, "PBEsol": 1.75, "HSE06": 3.11}, {"member": "Al0.75Sc0.25N", "r²SCAN+rVV10": 3.25, "r²SCAN": 3.27, "PBEsol": 2.85, "HSE06": 4.11}, {"member": "Al0.67Sc0.33N", "r²SCAN+rVV10": 3.19, "r²SCAN": 3.22, "PBEsol": 2.79, "HSE06": 4.02}], "agreement": {"margin": 0.03, "all methods": {"on_each_member's_sign": {"agree": 4, "disagree": 0}, "on_each_pair's_order": {"agree": 6, "disagree": 0}}, "r²SCAN against r²SCAN+rVV10": {"on_each_member's_sign": {"agree": 4, "disagree": 0}, "on_each_pair's_order": {"agree": 6, "disagree": 0}, "mean_difference": 0.0125, "mean_absolute_difference_as_percent_of_the_mean_size": 0.5, "mean_absolute_difference_in_changes_between_members_as_percent_of_their_mean_size": 2.1}, "PBEsol against r²SCAN+rVV10": {"on_each_member's_sign": {"agree": 4, "disagree": 0}, "on_each_pair's_order": {"agree": 6, "disagree": 0}, "mean_difference": -0.482, "mean_absolute_difference_as_percent_of_the_mean_size": 15.0, "mean_absolute_difference_in_changes_between_members_as_percent_of_their_mean_size": 14.4}, "HSE06 against r²SCAN+rVV10": {"on_each_member's_sign": {"agree": 4, "disagree": 0}, "on_each_pair's_order": {"agree": 6, "disagree": 0}, "mean_difference": 0.845, "mean_absolute_difference_as_percent_of_the_mean_size": 26.3, "mean_absolute_difference_in_changes_between_members_as_percent_of_their_mean_size": 5.9}}}, {"quantity": "the barrier to uniform reversal by the layered hexagonal structure, in meV per formula unit"}, {"quantity": "the barrier on the lowest free path found, in meV per formula unit"}, {"quantity": "the polarisation that reverses by the layered hexagonal structure, in μC/cm²", "methods_and_checks": ["DFT, from structures that the learned potential PET-MAD proposed. Each semilocal functional has its own relaxations, and any other method is a single point on those of r²SCAN+rVV10. The nearest checks against measurements follow, for r²SCAN+rVV10. The polarisation, against the remanent one of AlScN, AlBN, AlYN, AlGdN, GaScN and ZnMgO films: 7% off on 15 values (mark 10%); the changes are 37% off; 6 of 6 go the right way. This met our marks."], "members": [{"member": "AlN", "r²SCAN+rVV10": 131.5, "r²SCAN": 131.3, "PBEsol": 130.5}, {"member": "GaN", "r²SCAN+rVV10": 131.8, "r²SCAN": 131.1, "PBEsol": 131.5}, {"member": "Al0.75Sc0.25N", "r²SCAN+rVV10": 113.1, "r²SCAN": 113.6, "PBEsol": 111.5}, {"member": "Al0.67Sc0.33N", "r²SCAN+rVV10": 105.1, "r²SCAN": 106.5, "PBEsol": 102.1}], "agreement": {"margin": 0.3, "all methods": {"on_each_member's_sign": {"agree": 4, "disagree": 0}, "on_each_pair's_order": {"agree": 5, "disagree": 0, "too_close_to_tell": 1}}, "r²SCAN against r²SCAN+rVV10": {"on_each_member's_sign": {"agree": 4, "disagree": 0}, "on_each_pair's_order": {"agree": 5, "disagree": 0, "too_close_to_tell": 1}, "mean_difference": 0.25, "mean_absolute_difference_as_percent_of_the_mean_size": 0.6, "mean_absolute_difference_in_changes_between_members_as_percent_of_their_mean_size": 7.1}, "PBEsol against r²SCAN+rVV10": {"on_each_member's_sign": {"agree": 4, "disagree": 0}, "on_each_pair's_order": {"agree": 5, "disagree": 0, "too_close_to_tell": 1}, "mean_difference": -1.48, "mean_absolute_difference_as_percent_of_the_mean_size": 1.2, "mean_absolute_difference_in_changes_between_members_as_percent_of_their_mean_size": 8.8}}}]}